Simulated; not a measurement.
{"formula": "Rb3FeSe4", "space_group": "C2", "property": "orbital make-up of the electronic states", "method": {"name": "r²SCAN+rVV10, with Löwdin's projections of the states", "program": "our DFT code", "known_error": "In our tests on 61 crystals, our DFT code and VASP agreed within 0.05 eV on a centre and 1 point on a share nine times in ten, but another choice of orbitals often changes a share by 10 to 60% of itself, and typically moves a centre by 0.1 eV, or by 0.3 for an early metal's d and 0.7 for a metal's p."}, "notes": ["Our DFT code projects the states on free atoms' orbitals, made orthogonal by Löwdin's method, and our own script averages over energy, so counts and shares are approximate.", "A shell's centre is the mean energy of the middle 80% of its filled states, over all its element's atoms, and its marks are the means around their 10% and 90% points. Its count includes its share of the bonds, so a formally empty shell has one too.", "Energies are from the valence-band top, and states are counted down to −12 eV, or −17 for Rb 4p and Se 4p. A shell may have gaps between its marks, so its centre is a mean and needn't be a level. Weight in a distant band can pull a mark far out, and the centre too.", "The shares of the highest filled and the lowest empty state are means over any states that are degenerate with them. Those within 0.3 eV can differ, since a flatter band nearby can outweigh that state.", "The rest of the states lies in shells that aren't named, such as most elements' outer s, or in no orbital, as between the atoms. Most metals' empty p shells aren't projected on, so their neighbours' counts and shares take in part of that weight.", "These states are calculated without spin–orbit coupling, which would split Rb 4p and Se 4p.", "The remaining notes are on the crystal's structure and ground state.", "Without a U, the gap in r²SCAN+rVV10 of a compound with moments on an open d shell can be several times too narrow.", "r²SCAN+rVV10 can choose the wrong magnetic order, or give one to a crystal that really has none."], "structure": {"cell": {"a": 14.009, "b": 6.813, "c": 5.639, "beta": 103.04}, "sites": [["Rb", "2a", 0, 0, 0], ["Rb", "4c", 0.2068, 0.3272, 0.7566], ["Fe", "2b", 0, 0.6764, 0.5], ["Se", "4c", 0.0598, 0.4859, 0.1882], ["Se", "4c", 0.1464, 0.8405, 0.6529]], "relaxed_in": "r²SCAN+rVV10", "starting_structure": "a calculated one from the Alexandria database"}, "values": {"filled_shells": {"Rb 4p": {"electrons_per_atom": 6.0, "centre_eV": -10.94, "lower_mark_eV": -11.2, "upper_mark_eV": -10.7}, "Fe 3d": {"electrons_per_atom": 6.3, "centre_eV": -3.7, "lower_mark_eV": -4.7, "upper_mark_eV": -1.1}, "Se 4p": {"electrons_per_atom": 4.9, "centre_eV": -1.95, "lower_mark_eV": -4.3, "upper_mark_eV": -0.5}}, "shares_within_0.3_eV_of_the_valence_band_top_percent": {"Se 4p": 82, "Fe 3d": 12, "the rest": 5}, "shares_within_0.3_eV_of_the_conduction_band_bottom_percent": {"Fe 3d": 56, "Se 4p": 36, "the rest": 8}, "shares_of_the_highest_filled_state_percent": {"Se 4p": 85, "Fe 3d": 11, "the rest": 4}, "shares_of_the_lowest_empty_state_percent": {"Se 4p": 45, "Fe 3d": 43, "the rest": 12}}, "ground_state": {"method": "r²SCAN+rVV10", "program": "our DFT code", "energy_above_hull_meV_per_atom": 65, "magnetic_order": "antiferromagnetic"}, "notes_on_the_results": {"notes": ["The highest energy at which Rb 4p holds most of the states is −10.57 eV, and the next band begins 5.60 eV above that.", "The remaining notes are on the crystal's structure and ground state.", "The crystal's relaxation began in space group Imm2 with 8 atoms in the primitive cell, and didn't keep that symmetry."]}, "run_times": {"this_property": ["Our DFT code, r²SCAN+rVV10 single point with density of states (16 atoms, 5×5×5 k-mesh, 10×10×10 k-mesh for the density of states, spin-polarised): 6.0 min on 16 vCPUs (Intel Xeon)."]}}